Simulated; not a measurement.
{"formula": "Cs2PdIrO6", "space_group": "P-3m1", "property": "electric field gradients and quadrupole couplings", "method": {"name": "r²SCAN", "program": "dft", "known_error": "These runs use the DFT code's usual PAW data, as the ground state did."}, "notes": ["The gradients are for atoms at rest. Vzz is the tensor's principal value of largest size. A coupling is the size of eQVzz/h, for the isotope's tabulated quadrupole moment Q (Stone, IAEA, INDC(NDS)-0833, 2021).", "Spin–orbit coupling is left out, which can move the gradients at and beside Ir. In our tests it moved some heavy elements' by next to nothing, and Bi's in Bi₂Se₃ by over half.", "The gradients are those of the magnetic state, whose order, uneven filling of the orbitals or slight distortion can give a site a gradient or an asymmetry that the structure's symmetry forbids. Where it makes a site's atoms differ, the largest is given. An NQR line leaves out the hyperfine field of that order, which would split it.", "The gradient at Ir depends on how its open d shell is filled, which spin–orbit coupling, left out here, can change. In our tests on four salts of Fe with nearly degenerate d orbitals, the splittings were mostly 1.6 to 3 times too large.", "The remaining notes are on the crystal's structure and ground state.", "With spin–orbit coupling a gap in r²SCAN is usually too narrow, so it needn't be nearer the real one than the gap without.", "The magnetic orders were compared without spin–orbit coupling, which is strong on Ir, and can change which is lowest.", "r²SCAN can choose the wrong magnetic order, or give one to a crystal that really has none."], "caution": "The crystal's structure or ground state is in some doubt; see the notes after the results.", "values": {"sites": {"Cs": {"Vzz_1e21_V_per_m2": 5.9, "asymmetry": 0.02, "isotope": "133Cs", "quadrupole_coupling_size_MHz": 0.489, "highest_NQR_line_MHz": 0.105}, "Pd": {"Vzz_1e21_V_per_m2": null}, "Ir": {"Vzz_1e21_V_per_m2": -2.45, "asymmetry": 0.0, "Vzz_axis": "along c", "isotope": "191Ir", "quadrupole_coupling_size_MHz": 48.2, "highest_NQR_line_MHz": 24.1}, "O": {"Vzz_1e21_V_per_m2": -9.8, "asymmetry": 0.68, "isotope": "17O", "quadrupole_coupling_size_MHz": 6.07, "highest_NQR_line_MHz": 1.69}}}, "structure": {"cell": {"a": 6.362, "c": 5.287}, "sites": [["Cs", "2d", "1/3", "2/3", 0.2311], ["Pd", "1a", 0, 0, 0], ["Ir", "1b", 0, 0, 0.5], ["O", "6i", 0.1338, 0.8662, 0.7389]], "relaxed_in": "r²SCAN", "starting_structure": "a calculated one from the Alexandria database"}, "ground_state": {"method": "r²SCAN", "program": "dft", "energy_above_hull_meV_per_atom": 6, "magnetic_order": "antiferromagnetic"}, "notes_on_the_results": {"notes": ["In 10²¹ V/m², Vzz comes out as +2.43 (asymmetry 0.01) at Pd. That isn't given as a value, since it's what is left of large parts that cancel, on which our codes have disagreed.", "By Löwdin's projections in the DFT code, Ir's d orbitals hold 6.62 electrons, and dxy + dx²−y² − (dxz + dyz)/2 − dz² is +0.20, with z along the axis of Vzz. These counts move charge from anions to cations, so they compare only between sites with like neighbours, and to about 0.03 electron. A positive imbalance makes Vzz more positive, but uneven p orbitals, which aren't counted, often outweigh it.", "The gradient at Ir is less sure than the known error says.", "The remaining notes are on the crystal's structure and ground state.", "Without a U, the gap in r²SCAN of a compound with moments on an open d shell can be several times too narrow."]}, "run_times": {"this_property": ["r²SCAN single point with electric field gradients (20 atoms, 144 k-points, spin-polarised): 30 s on 16 vCPUs (Intel Xeon).", "r²SCAN single point (20 atoms, 144 k-points, spin-polarised): 29 s on 16 vCPUs (Intel Xeon).", "Together these used 16 vCPU-minutes."]}}